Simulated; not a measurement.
{"material": "amorphous SiO₂/largely crystalline HfO₂ with an oxide layer of 75% Ta and 25% Mg", "family": "dipole layers between amorphous silica and largely crystalline hafnia", "design": {"dopant": "Mg", "codopant": "Ta", "share": 75}, "added_cations_1e14_per_cm2": {"Mg": 1.81, "Ta": 5.44}, "method": "Learned potentials made this structure. NEP89 quenched the two films, and PET-MAD relaxed them, and then, with every mass set to 25 u, melted the middle of the stack at 5000 K, held it at 3200 K for 4.5 ps, cooled it to 1400 K in 9 ps and then to 100 K, and relaxed it. r²SCAN at 500 eV (PAW, Γ point, dipole correction) then relaxed it for up to 12 steps, towards 0.12 eV/Å. Atoms tagged 0 stayed where the potentials put them, and those tagged 2 moved as one body. The undoped stacks' and crystalline oxides' values were calculated beforehand in the DFT code, with the same PAW files. A threshold shift is the vacuum step of a blank, which is the same stack with a layer of HfO₂, less this stack's.", "check_against_measurements": "This method missed its check: for six elements, differences between mean shifts were 0.32 V off, where 0.25 was allowed and predicting no change gives 0.44. That supports a large change's direction, and not its size. The other quantities are unchecked.", "limits": "There is no silicon channel, gate metal or fixed charge, and the layer was put at the interface by hand. The potentials have no explicit long-range electrostatics. PET-MAD's energies favour large dipoles more than r²SCAN's do, so it probably exaggerates differences between layers. The slab's free faces can set its gap. The melt's height is fixed by an assumed volume for each oxide, which the added thickness mostly repeats.", "note": "This is one small glass. Its step scatters from glass to glass by 0.6 to 1.2 V, depending on the layer, so only the mean of many is a prediction. A state's shares are as the DFT code divides it among the atoms, and another division would give other shares.", "zero_of_the_shifts": "The blank only adds HfO₂ to HfO₂, which should shift nothing, yet its vacuum step lies 0.26 ± 0.05 V from that of the stack with no layer, for an unknown cause. So the zero of these shifts is unsure by about that much, and those from the blank were mostly more negative than the measured ones. This layer's mean shift is negative from the blank and positive from the stack with no layer, so the calculation doesn't show which way it moves a threshold.", "threshold_shift_of_all_cells_V": {"mean": -0.148, "standard_error": 0.067, "cells": 127, "mean_from_the_stack_with_no_layer": 0.116}, "r2SCAN": {"vacuum_step_hafnia_less_silica_eV": -1.74, "slab_gap_eV": 3.877, "highest_filled_state_shares": {"O": 0.94, "Si": 0.04, "Hf": 0.0, "Ta": 0.01, "Mg": 0.01}, "lowest_empty_state_shares": {"O": 0.35, "Si": 0.0, "Hf": 0.13, "Ta": 0.53, "Mg": 0.0}, "threshold_shift_V": -0.263, "largest_force_left_eV_per_angstrom": 0.559, "dopants": {"Mg": {"effective_coordination_number": 3.17, "oxygen_bond_angstrom": 1.93, "share_of_its_oxygens_on_Si": 0.83, "share_of_its_oxygens_on_Hf": 0.17}, "Ta": {"effective_coordination_number": 5.23, "oxygen_bond_angstrom": 1.958, "share_of_its_oxygens_on_Si": 0.23, "share_of_its_oxygens_on_Hf": 0.62}}, "Si_O_Si_bridges": 43, "oxygens_on_one_Si": 10, "O_O_bonds": 0}, "structure_from_the_learned_potentials": {"cell_angstrom": [10.5, 10.5, 30.0], "elements": "O O Si O Si Si Si O O O O Si O O O O O O O Si O Si O Si O Si Si O O Si O Si O O O O O Si O O Si O Si Si O O Si O O O O Si Si O O O Si O Si O O O O O O O O Si O Si Si O Hf O O Hf O Hf O O Hf O Hf O O O O O Hf Hf O O Hf O O O O Hf O O Hf O O O O O O O Hf Hf O O O O Hf O Hf O Hf Hf O O Hf Hf Hf O O Hf O O Hf O Hf O O O O Hf O Hf O O O O O O O O O Ta O O O O Ta Ta O O Mg O O Ta O O Ta O Mg O Ta", "tags": "0111000110110110100101010110110110111100010001011111101100011000100111012211111112222121122112112121121111221221212222211222112122222111221121211111111111111111111111111", "positions_angstrom": [[1.367, 3.552, 9.228], [1.043, 4.825, 11.434], [6.762, 5.056, 9.77], [4.488, 4.764, 12.712], [2.68, 0.043, 7.433], [1.785, 3.06, 7.732], [7.221, 2.867, 6.117], [5.145, 10.231, 13.636], [10.323, 7.228, 10.896], [1.906, 1.447, 7.665], [6.666, 8.53, 11.339], [5.466, 7.466, 11.447], [5.672, 4.278, 8.82], [1.084, 9.306, 11.944], [5.424, 7.06, 13.022], [3.459, 10.0, 8.779], [10.411, 1.467, 14.347], [0.466, 3.497, 6.807], [2.461, 7.602, 8.759], [1.758, 4.103, 15.001], [6.526, 1.433, 5.716], [1.357, 8.48, 13.394], [8.234, 2.994, 7.469], [7.447, 9.834, 10.843], [9.153, 5.465, 6.739], [5.565, 5.544, 13.603], [7.703, 1.779, 15.866], [6.089, 9.77, 6.95], [6.876, 0.579, 11.764], [6.055, 0.977, 13.158], [8.081, 5.749, 9.057], [10.4, 8.828, 10.913], [0.749, 2.086, 11.471], [5.876, 3.805, 6.33], [2.643, 3.422, 13.816], [9.192, 5.578, 12.352], [5.902, 6.167, 10.582], [1.504, 3.334, 10.857], [10.291, 7.312, 8.052], [7.688, 7.738, 7.527], [4.943, 3.433, 7.64], [8.77, 2.956, 15.56], [8.811, 6.591, 7.86], [9.366, 3.856, 6.587], [3.839, 0.305, 6.285], [4.053, 8.131, 10.89], [5.399, 0.698, 6.682], [3.106, 3.151, 11.238], [8.844, 3.066, 12.914], [7.008, 4.88, 13.369], [0.945, 6.912, 13.161], [0.176, 6.055, 11.984], [8.121, 4.382, 12.327], [5.242, 8.067, 8.74], [7.439, 4.077, 10.884], [1.66, 3.08, 16.269], [3.756, 8.474, 9.311], [8.5, 3.417, 5.197], [6.584, 8.789, 8.117], [5.016, 2.212, 12.896], [0.405, 9.407, 14.247], [1.533, 9.385, 7.136], [3.312, 3.668, 7.43], [7.314, 9.8, 9.166], [7.055, 1.259, 14.448], [0.505, 9.265, 9.529], [5.182, 1.82, 7.872], [9.741, 2.921, 14.269], [8.4, 0.606, 16.819], [3.815, 3.314, 12.677], [1.046, 8.33, 8.315], [9.041, 9.667, 11.232], [8.305, 9.651, 23.268], [4.807, 0.587, 24.796], [8.264, 9.242, 21.037], [1.28, 0.299, 19.187], [7.838, 8.552, 18.609], [4.991, 5.243, 19.517], [10.204, 9.222, 18.909], [4.807, 9.423, 21.09], [10.034, 2.692, 20.699], [10.053, 5.519, 22.987], [1.301, 4.4, 23.272], [3.055, 0.263, 22.984], [3.054, 5.51, 22.978], [5.444, 5.934, 17.638], [10.055, 0.268, 22.976], [1.239, 0.461, 17.12], [1.112, 5.5, 19.563], [6.555, 6.986, 24.369], [1.303, 0.585, 24.797], [1.223, 9.532, 21.098], [4.601, 0.125, 18.936], [1.301, 3.027, 24.747], [9.556, 6.647, 19.782], [6.643, 2.673, 16.711], [4.8, 3.029, 24.75], [6.456, 7.66, 17.174], [3.053, 2.985, 22.79], [8.437, 4.183, 21.208], [6.467, 2.421, 20.697], [8.302, 5.839, 24.803], [1.316, 6.983, 20.911], [1.38, 1.675, 20.733], [1.125, 4.138, 21.172], [9.966, 4.096, 19.182], [10.054, 8.242, 22.79], [6.554, 8.24, 22.786], [6.398, 8.228, 20.498], [10.055, 6.989, 24.375], [4.804, 5.837, 24.792], [6.892, 6.295, 20.144], [10.055, 2.992, 22.789], [5.451, 8.713, 18.683], [3.055, 6.984, 24.365], [3.054, 8.236, 22.782], [10.056, 1.735, 24.37], [6.556, 0.268, 22.979], [6.555, 1.733, 24.374], [3.042, 2.872, 20.601], [8.289, 1.541, 20.786], [8.306, 0.585, 24.796], [1.304, 9.65, 23.268], [3.055, 1.734, 24.375], [10.136, 8.288, 20.772], [4.926, 3.99, 21.154], [8.304, 8.281, 24.742], [3.02, 8.127, 20.606], [4.804, 8.278, 24.74], [8.306, 3.027, 24.744], [4.804, 4.396, 23.272], [6.555, 5.515, 22.98], [8.305, 4.402, 23.274], [3.093, 8.353, 16.342], [2.891, 9.524, 19.181], [2.934, 4.657, 19.628], [1.307, 8.279, 24.741], [4.806, 9.65, 23.268], [4.62, 1.546, 20.569], [8.407, 0.169, 18.938], [1.306, 5.838, 24.798], [2.906, 1.597, 18.669], [6.549, 2.988, 22.793], [0.44, 8.247, 16.605], [0.322, 6.057, 17.669], [10.016, 1.342, 19.061], [2.929, 8.577, 13.783], [4.354, 0.286, 16.907], [4.567, 6.902, 20.617], [9.437, 7.553, 17.651], [5.586, 8.588, 15.726], [2.806, 0.557, 14.955], [8.335, 7.931, 16.233], [2.505, 6.923, 18.629], [8.277, 5.079, 19.422], [4.056, 9.516, 15.036], [8.117, 5.98, 17.73], [6.538, 0.817, 19.147], [10.4, 10.461, 15.74], [0.258, 4.193, 14.386], [6.828, 3.836, 19.249], [5.318, 3.992, 16.62], [2.238, 5.556, 15.623], [4.57, 3.63, 18.268], [2.771, 1.534, 16.559], [5.349, 5.359, 15.19], [0.576, 0.672, 12.737], [4.137, 2.866, 15.818], [1.921, 7.037, 16.824]]}, "structure_after_r2SCAN": {"cell_angstrom": [10.5, 10.5, 30.0], "elements": "O O Si O Si Si Si O O O O Si O O O O O O O Si O Si O Si O Si Si O O Si O Si O O O O O Si O O Si O Si Si O O Si O O O O Si Si O O O Si O Si O O O O O O O O Si O Si Si O Hf O O Hf O Hf O O Hf O Hf O O O O O Hf Hf O O Hf O O O O Hf O O Hf O O O O O O O Hf Hf O O O O Hf O Hf O Hf Hf O O Hf Hf Hf O O Hf O O Hf O Hf O O O O Hf O Hf O O O O O O O O O Ta O O O O Ta Ta O O Mg O O Ta O O Ta O Mg O Ta", "tags": "0111000110110110100101010110110110111100010001011111101100011000100111012211111112222121122112112121121111221221212222211222112122222111221121211111111111111111111111111", "positions_angstrom": [[1.367, 3.552, 9.228], [0.865, 4.862, 11.296], [6.757, 5.042, 9.762], [4.249, 4.612, 12.898], [2.68, 0.043, 7.433], [1.785, 3.06, 7.732], [7.221, 2.867, 6.117], [4.766, 10.104, 13.753], [9.972, 7.239, 10.878], [1.906, 1.447, 7.665], [6.725, 8.39, 11.339], [5.439, 7.401, 11.455], [5.672, 4.278, 8.82], [0.794, 9.294, 12.029], [5.29, 6.94, 13.01], [3.459, 10.0, 8.779], [10.205, 1.199, 14.039], [0.466, 3.497, 6.807], [2.461, 7.602, 8.759], [1.406, 3.856, 14.982], [6.526, 1.433, 5.716], [1.065, 8.335, 13.408], [8.234, 2.994, 7.469], [7.318, 9.801, 10.848], [9.153, 5.465, 6.739], [5.385, 5.444, 13.653], [7.308, 1.467, 15.869], [6.089, 9.77, 6.95], [6.571, 0.415, 11.79], [5.684, 0.792, 13.17], [8.081, 5.749, 9.057], [10.26, 8.812, 10.866], [0.356, 2.194, 11.263], [5.876, 3.805, 6.33], [2.27, 3.267, 13.756], [9.04, 5.422, 12.384], [5.855, 6.11, 10.582], [1.315, 3.353, 10.823], [10.291, 7.312, 8.052], [7.688, 7.738, 7.527], [4.943, 3.433, 7.64], [8.635, 2.361, 15.632], [8.811, 6.591, 7.86], [9.366, 3.856, 6.587], [3.839, 0.305, 6.285], [4.068, 8.15, 10.892], [5.399, 0.698, 6.682], [2.866, 3.08, 11.276], [8.507, 2.871, 12.952], [6.805, 4.76, 13.378], [0.814, 6.784, 13.01], [-0.056, 6.007, 11.894], [7.934, 4.26, 12.356], [5.242, 8.067, 8.74], [7.364, 4.01, 10.861], [1.423, 2.86, 16.271], [3.756, 8.474, 9.311], [8.5, 3.417, 5.197], [6.584, 8.789, 8.117], [4.698, 2.034, 12.828], [0.018, 8.878, 14.413], [1.533, 9.385, 7.136], [3.312, 3.668, 7.43], [7.314, 9.8, 9.166], [6.72, 1.104, 14.397], [0.505, 9.265, 9.529], [5.182, 1.82, 7.872], [9.45, 2.602, 14.251], [7.621, 0.211, 16.845], [3.539, 3.181, 12.732], [1.046, 8.33, 8.315], [8.973, 9.83, 11.18], [7.444, 8.986, 23.238], [3.946, -0.078, 24.766], [7.402, 8.514, 20.976], [0.54, -0.223, 19.068], [7.277, 8.085, 18.205], [3.968, 4.653, 19.417], [9.499, 8.726, 18.94], [3.926, 8.797, 21.073], [9.226, 2.085, 20.633], [9.191, 4.854, 22.957], [0.439, 3.735, 23.242], [2.194, -0.402, 22.954], [2.192, 4.846, 22.948], [4.638, 5.423, 17.664], [9.194, -0.396, 22.946], [0.834, 0.373, 17.17], [0.297, 4.869, 19.461], [5.694, 6.322, 24.339], [0.442, -0.08, 24.767], [0.45, 8.865, 21.112], [3.941, -0.49, 19.086], [0.439, 2.362, 24.717], [8.792, 6.088, 19.596], [6.373, 2.556, 16.636], [3.938, 2.364, 24.72], [5.856, 7.054, 17.027], [2.191, 2.32, 22.76], [7.512, 3.486, 21.128], [5.761, 1.891, 20.647], [7.441, 5.174, 24.773], [0.492, 6.351, 20.787], [0.583, 1.048, 20.681], [0.303, 3.536, 21.133], [9.133, 3.541, 19.147], [9.192, 7.577, 22.76], [5.692, 7.575, 22.756], [5.529, 7.547, 20.588], [9.193, 6.324, 24.345], [3.943, 5.173, 24.762], [6.176, 5.745, 20.147], [9.194, 2.328, 22.759], [4.889, 8.138, 18.738], [2.194, 6.319, 24.335], [2.193, 7.572, 22.752], [9.194, 1.07, 24.34], [5.694, -0.397, 22.949], [5.694, 1.068, 24.344], [2.274, 2.202, 20.63], [7.538, 0.907, 20.762], [7.444, -0.079, 24.766], [0.443, 8.986, 23.238], [2.193, 1.069, 24.345], [9.319, 7.689, 20.698], [4.05, 3.437, 21.088], [7.442, 7.616, 24.712], [2.175, 7.533, 20.559], [3.942, 7.614, 24.71], [7.445, 2.362, 24.714], [3.942, 3.731, 23.242], [5.694, 4.85, 22.95], [7.443, 3.738, 23.244], [2.578, 8.009, 16.34], [2.129, 8.949, 19.124], [2.074, 3.878, 19.467], [0.445, 7.614, 24.711], [3.944, 8.985, 23.238], [3.939, 0.943, 20.712], [7.645, -0.384, 18.777], [0.445, 5.173, 24.768], [2.37, 1.061, 18.831], [5.688, 2.324, 22.763], [-0.077, 7.84, 16.755], [-0.252, 5.518, 17.544], [9.254, 0.797, 18.98], [2.627, 8.477, 13.787], [3.899, -0.065, 17.054], [3.756, 6.258, 20.63], [8.834, 6.996, 17.461], [5.119, 8.305, 15.788], [2.39, 0.352, 15.185], [7.798, 7.107, 15.991], [1.956, 6.291, 18.66], [7.421, 4.538, 19.34], [3.64, 9.35, 15.136], [7.318, 5.358, 17.643], [5.805, 0.355, 19.128], [10.528, 10.417, 15.466], [-0.12, 3.913, 14.449], [5.869, 3.359, 19.145], [4.904, 3.678, 16.505], [1.856, 5.319, 15.576], [3.696, 2.972, 17.846], [2.559, 1.435, 16.816], [5.197, 5.298, 15.277], [-0.088, 0.683, 12.208], [3.977, 2.532, 15.459], [1.436, 6.685, 16.86]]}, "run_times": ["melt and quench of 2 cells with the learned potential PET-MAD, 64 runs (169 atoms): 2,224 to 4,476 s each on 4 vCPUs (AMD EPYC, Intel Xeon).", "r²SCAN relaxation, 128 runs (169 atoms): 119 to 1,225 s each on 16 vCPUs (AMD EPYC, Intel Xeon).", "HSE06 single point, 4 runs (169 atoms): 440 to 830 s each on 16 vCPUs (AMD EPYC, Intel Xeon)."]}